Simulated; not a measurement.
{"formula": "Na5CrCl8", "space_group": "Cmmm", "property": "effective masses", "method": {"name": "r²SCAN+U+rVV10 without spin–orbit coupling or phonons, as the bare bands' conductivity masses, averaged over each edge's carriers at 300 K", "program": "The DFT code and BoltzTraP2 26.3.1"}, "notes": ["A carrier's mass is the harmonic mean over directions.", "The distance to the next band is the least at one k-point, among the states within 0.1 eV of the edge.", "A density-of-states mass is that of one band with both spins which would hold as many carriers.", "The moments are held in their order, which a real crystal may have lost at 300 K. Another order, even of nearly the same energy, can halve or double a heavy mass.", "These masses can depend strongly on the U, and with the same U two codes differed by a quarter in one of our tests. Real carriers in such a crystal may hop as small polarons, which are left out.", "Coordinates of k are in the reciprocal axes of the conventional cell.", "The remaining notes are on the crystal's structure and ground state.", "In our tests on five chlorides and bromides, the gap in r²SCAN with a U was up to 1.5 eV too narrow.", "r²SCAN+U+rVV10 can choose the wrong magnetic order, or give one to a crystal that really has none."], "caution": "Some of these results are doubtful; see the notes after them.", "structure": {"cell": {"a": 7.763, "b": 10.914, "c": 7.816}, "sites": [["Na", "2a", 0, 0, 0], ["Na", "8m", 0.25, 0.25, 0.2427], ["Cr", "2d", 0, 0, 0.5], ["Cl", "4i", 0, 0.2505, 0], ["Cl", "4j", 0, 0.2187, 0.5], ["Cl", "8o", 0.2173, 0, 0.287]], "relaxed_in": "r²SCAN+U+rVV10 (U = 1 eV on Cr)", "starting_structure": "a calculated one, made by putting other elements into a structure from the Materials Project or the Crystallography Open Database and relaxing it with the learned potential PET-OMat"}, "values": {"electron_mass_mₑ": 17, "electron_masses_by_direction_mₑ": {"along a": 12, "along b": 19, "along c": 23}, "electron_density_of_states_mass_mₑ": 6.4, "effective_density_of_conduction_states_at_300_K_per_cm3": 4e+20, "conduction_bottom_at": "zone-boundary point k = (0, 1, 0)", "distance_to_the_next_conduction_band_of_its_spin_eV": 0.0, "distance_to_the_conduction_bottom_of_the_other_spin_eV": 1.35, "hole_mass_mₑ": 15, "hole_masses_by_direction_mₑ": {"along a": 7.7, "along c": 28, "along b": 34}, "hole_density_of_states_mass_mₑ": 7.7, "effective_density_of_valence_states_at_300_K_per_cm3": 5.4e+20, "valence_top_at": "zone-boundary point k = (0.5, 0.5, 0)", "distance_to_the_next_valence_band_of_its_spin_eV": 0.01, "distance_to_the_valence_top_of_the_other_spin_eV": 0.09}, "ground_state": {"method": "r²SCAN+U+rVV10", "program": "dft", "energy_above_hull_meV_per_atom": 12, "magnetic_order": "ferromagnetic", "kind_of_order_is_decided_in_this_method": false}, "notes_on_the_results": {"notes": ["HSE06 puts the valence top at zone-boundary point k = (0, 0, 0.5), so the holes' masses may differ from these.", "The remaining notes are on the crystal's structure and ground state.", "The magnetic order is undecided, since the lowest states are too close to rank with confidence."], "on_the_method": {"known_error": "We have no test on magnets or on bands as narrow as its electrons' and holes', whose masses depend strongly on the functional and the U, and whose real carriers often hop as small polarons."}}, "run_times": {"this_property": ["r²SCAN+U+rVV10 single point with band energies, 5 runs (14 atoms, 128 k-points, spin-polarised): from 12 s (bands at 149 k-points) to 48 s (bands at 320 k-points) on 16 vCPUs, summing to 1.8 min.", "BoltzTraP2, band interpolation and Boltzmann transport (14 atoms, 16 bands, 162 irreducible k-points): 10 s on 4 vCPUs (AMD EPYC).", "Together these used 30 vCPU-minutes."]}}